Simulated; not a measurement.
{"formula": "VFeCo2", "space_group": "R-3m", "property": "electric field gradients and quadrupole couplings", "method": {"name": "r²SCAN", "program": "dft", "known_error": "In our tests on 74 crystals, none a known magnet or with a U, 83 quadrupole couplings lay typically 10% from the measured ones, but small ones can be far off, and in four salts with nearly degenerate d orbitals Fe's Mössbauer splittings were mostly 1.6 to 3 times too large."}, "notes": ["The gradients are for atoms at rest. Vzz is the tensor's principal value of largest size. A coupling is the size of eQVzz/h, for the isotope's tabulated quadrupole moment Q (Stone, IAEA, INDC(NDS)-0833, 2021). A site's number counts its element's sites in the structure's order.", "The gradients are those of the magnetic state, whose order, uneven filling of the orbitals or slight distortion can give a site a gradient or an asymmetry that the structure's symmetry forbids. Where it makes a site's atoms differ, the largest is given. An NQR line leaves out the hyperfine field of that order, which would split it.", "The remaining notes are on the crystal's structure and ground state.", "r²SCAN puts the magnetic metals Cr, Fe and Co too low in energy beside many of their compounds, so one that has been made can seem unstable, most of all where that element is among its competing phases.", "r²SCAN can give a metal moments that are too large, or that the real one lacks, and can choose the wrong order."], "caution": "Some of these results are doubtful; see the notes after them.", "structure": {"cell": {"a": 5.016, "c": 18.681}, "sites": [["V", "3a", 0, 0, 0], ["V", "6c", 0, 0, 0.2149], ["Fe", "9e", 0.5, 0, 0], ["Co", "18h", 0.1637, 0.8363, 0.5555]], "relaxed_in": "r²SCAN", "starting_structure": "a guess, made by putting other elements into another crystal's structure, and relaxing or resizing it with learned potentials"}, "values": {"sites": {"V1": {"Vzz_1e21_V_per_m2": -0.09, "asymmetry": 0.0, "Vzz_axis": "along c", "isotope": "51V", "quadrupole_coupling_size_MHz": 0.116, "highest_NQR_line_MHz": 0.025}, "V2": {"Vzz_1e21_V_per_m2": -1.54, "asymmetry": 0.0, "Vzz_axis": "along c", "isotope": "51V", "quadrupole_coupling_size_MHz": 1.93, "highest_NQR_line_MHz": 0.414}, "Fe": {"Vzz_1e21_V_per_m2": -2.28, "asymmetry": 0.23}, "Co": {"Vzz_1e21_V_per_m2": 1.38, "asymmetry": 0.48, "isotope": "59Co", "quadrupole_coupling_size_MHz": 14.0, "highest_NQR_line_MHz": 2.93}}}, "ground_state": {"method": "r²SCAN", "program": "dft", "energy_above_hull_meV_per_atom": 176, "magnetic_order": "ferrimagnetic"}, "notes_on_the_results": {"notes": ["By Löwdin's projections, V1's d orbitals hold 3.96 electrons, and dxy + dx²−y² − (dxz + dyz)/2 − dz² is +0.09, with z along the axis of Vzz; V2's d orbitals hold 3.95 electrons, and dxy + dx²−y² − (dxz + dyz)/2 − dz² is −0.07, with z along the axis of Vzz. These counts move charge from anions to cations, so they compare only between sites with like neighbours, and to about 0.03 electron. A positive imbalance makes Vzz more positive, but uneven p orbitals, which aren't counted, often outweigh it.", "At Fe and Co, a coarser mesh of k-points may change the gradient by up to a quarter, or by 0.04 × 10²¹ V/m² where it is small."]}, "run_times": {"this_property": ["r²SCAN single point with electric field gradients, 2 runs (12 atoms, spin-polarised): 40 s (700 k-points) and 2.4 min (1,600 k-points) on 16 vCPUs (Intel Xeon).", "r²SCAN single point (12 atoms, 700 k-points, spin-polarised): 65 s on 16 vCPUs (Intel Xeon).", "Together these used 66 vCPU-minutes."]}}